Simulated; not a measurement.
{"formula": "Ag2InAsS4", "space_group": "P1", "property": "large polarons", "method": {"name": "r²SCAN, by Fröhlich's model and Feynman's solution of it, from the band masses, the Born charges and the vibrations at Γ", "program": "dft", "known_error": "In our tests on six simple semiconductors and halides, the electrons' coupling lay within 20% of the value that follows from measurements in five (listed by Devreese, arXiv:cond-mat/0004497) and was half of it in CuCl (whose measured phonon we took from memory), and holes, edges of d or f bands and compounds of Pb, Bi or Po weren't tested."}, "notes": ["Spin–orbit coupling is left out. Where an edge is made of the levels of In or As, other than s levels, it can change that carrier's mass severalfold, and the other values change with the mass.", "Masses are in electron masses, at the polar phonons' energy from each band edge, and α is the Fröhlich coupling. The model leaves out short-range forces, which can trap a carrier whatever its α.", "Here k is in the reciprocal vectors of the cell that is given.", "The remaining notes are on the crystal's structure and ground state.", "r²SCAN puts Cu's and Ag's filled d levels too high, so such a compound's gap is typically 0.6 to 1.1 eV too narrow, and can close."], "caution": "Some of these results are doubtful; see the notes after them.", "structure": {"cell": {"a": 4.104, "b": 6.75, "c": 6.445, "alpha": 82.16, "beta": 72.65, "gamma": 92.71}, "sites": [["Ag", "1a", 0, 0, 0], ["Ag", "1a", 0.2006, 0.7935, 0.5744], ["In", "1a", 0.501, 0.4928, 0.0589], ["As", "1a", 0.7913, 0.2636, 0.5277], ["S", "1a", 0.2399, 0.1362, 0.2927], ["S", "1a", 0.5733, 0.8304, 0.8388], ["S", "1a", 0.8697, 0.5737, 0.3101], ["S", "1a", 1.0244, 0.3683, 0.7815]], "relaxed_in": "r²SCAN", "starting_structure": "a calculated one from the Alexandria database"}, "values": {"electron_frohlich_coupling": 0.96, "electron_polaron_binding_meV": 23, "electron_polaron_mass_m_e": 0.71, "hole_frohlich_coupling": 1.27, "hole_polaron_binding_meV": 31, "hole_polaron_mass_m_e": 1.1, "mean_longitudinal_polar_phonon_meV": 24}, "ground_state": {"method": "r²SCAN", "program": "dft", "energy_above_hull_meV_per_atom": 67, "magnetic_order": "none"}, "notes_on_the_results": {"notes": ["ε∞ is 9.54 and ε₀ is 18.3, and 1/ε∞ − 1/ε₀, as a mean over directions, is 0.0500. The longitudinal polar modes that screen most lie between 9 and 40 meV. One mean stands for them only roughly.", "Electrons, at a point near k = (0.15, 0.27, 0.49): the conductivity mass is 0.60, and α uses ⟨√m⟩² = 0.60. Summed over the polar modes, α is 0.96, and with a mean phonon of 24 meV the length √(ħ/2mω) is 16.2 Å. The polaron is bound by 23.3 meV, and its mass is 0.71. Another valley at a point near k = (−0.02, 0.3, 0.32), 0.06 eV further from the gap, is left out.", "Holes, at the zone-boundary point k = (0, 0.5, 0.5): the conductivity mass is 0.78, and α uses ⟨√m⟩² = 1.1. Summed over the polar modes, α is 1.27, and with a mean phonon of 24 meV the length √(ħ/2mω) is 12.1 Å. The polaron is bound by 31.0 meV, and its mass is 1.1. With the band's anisotropy, the coupling is taken to add to the polaron's mass as α = 1.78 would in a round band. By direction and band, the masses run from about 0.33 to 3.5 or more, so one mass stands for them only roughly.", "With so narrow a calculated gap, ε∞ and a light band's mass can be far off, and the polarons' values with them.", "The remaining notes are on the crystal's structure and ground state.", "The crystal's relaxation moved far from the starting structure."]}, "run_times": {"this_property": ["r²SCAN DFPT Γ-point phonons, permittivity and Born charges with their ground state (8 atoms, 160 k-points, further k-points of its own for the field's response): 3.1 min on 16 vCPUs (Intel Xeon).", "r²SCAN single point with band energies, 2 runs (8 atoms, 160 k-points): 16 s (bands at 189 k-points) and 61 s (bands at 393 k-points) on 16 vCPUs.", "r²SCAN single point with band energies, 5 runs (8 atoms, 160 k-points): from 17 s (bands at 15 k-points) to 38 s (bands at 22 k-points) on 4 vCPUs (Intel Xeon), summing to 2.4 min.", "Together these used 79 vCPU-minutes."]}}